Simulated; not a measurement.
{"film": "amorphous In–Ga–Zn oxide (In:Ga:Zn = 2:3:1)", "defect": "an oxygen vacancy", "method": "Plane-wave PAW DFT in VASP 6.6.1, with the potentials In_d, Ga_d_GW, Zn, O and H, at 450 eV, in a periodic amorphous cell of about 72 metal atoms, made self-consistent at the one k-point (¼, ¼, ¼). Each run begins with a rough one in PBEsol, which in a charged cell gives a BRMIX warning, as it starts from neutral atoms. Every run is a single point at a structure that r²SCAN relaxed in our DFT code, in a cell that a learned potential had quenched. A defect's structure is a minimum from a search about one site. It needn't be the lowest there, nor its charge the stable one. The cell has one defect for about 100 O, and a uniform background cancels any charge. Its O are matched to the perfect film's by the least movement, which also names any vacant site, and a distance from the defect is from the nearest of that site and its H. r²SCAN and LAK are meta-GGAs, and HSE06 is a screened hybrid. A shift is a core electron's binding energy, as XPS sees it, less its element's mean in the perfect cell. An initial-state shift has no hole, and is that of the depth of r²SCAN's 1s level, for the metals too. A shift with the hole comes from the cost in total energy of taking an electron from one atom's O 1s, In 3d, Ga 2p or Zn 2p shell and out of the cell, while the valence electrons relax, without spin, and the atoms and the other core electrons are held. That cost less the 1s level's depth is set against its mean over eight O, or two atoms of that metal, drawn at random from the perfect cell, and the difference is added to the initial-state shift. A defect's cell is aligned with the perfect one on the levels of the half of the atoms that lie furthest from the defect. The atoms described are any hydroxyl's O, the nearest metal to any H on metal and, where electrons are trapped, the nearby metal or pair of metals whose spheres gain most s electrons in r²SCAN. Beside an H, those must also match the metals that hold the electrons in our DFT code. If that leaves no O or no metal, the most changed one is added, which is that within 4 Å whose 1s level the defect moves most, up or down. In, Ga and Zn count as bonded to O within 2.65, 2.35 and 2.5 Å, and to H within 2.45, 2.2 and 2.25, and H to O within 1.3.", "film's_making": "The film is modelled by 8 cubic, periodic and stoichiometric cells of 174 atoms, with no surface and no hydrogen of their own. A learned potential cooled each from a melt, at 10 K/ps from 1,900 to 700 K, at no pressure. r²SCAN relaxed the cells to zero pressure, though a cube keeps a shear stress of about 1 GPa, and aged them: it put a vacancy (neutral, and +2) or a proton at each O, or a hydride beside each metal atom, relaxed, undid that and relaxed again, and kept any form that was over 0.04 eV lower with no O–O or metal–metal bond. A wider search can still find lower ones. A sputtered or ALD film isn't made so, and its structure may differ.", "known_errors": "An initial-state shift can have the wrong sign beside a defect: in our first 450 or so defects, r²SCAN's hole added 0.4 to 1.0 eV at a hydroxyl, and took 0.3 to 1.0 eV from a metal with trapped electrons, 0.2 ± 0.1 from a hydride's metal and 0.1 ± 0.2 from an O beside a vacancy. Beside a charged defect that was alone, with no free carriers, the shifts would be roughly 0.2 eV higher for each positive charge and lower for each negative one, which can be 100% of them, and that isn't added. The few drawn atoms leave the zero of the shifts with a hole unsure by about 0.04 eV, or 8% of a shift of 0.5 eV. In five defects' cells, a cutoff of 600 eV or four k-points moved r²SCAN's shifts by at most 0.01 eV, or 2% of their mean size. Between gases, such shifts were within about 5% of those of PySCF with all electrons, though each metal had only two or three gases. No larger cell was tried, and no second code has repeated a film.", "lab_check": "Against hydroxyls' measured O 1s shifts in eight crystalline hydroxides and oxyhydroxides, r²SCAN's were 14% (0.16 eV) off on average, mostly too small, which passes our bar of 25%. LAK's and HSE06's were 12% off. In amorphous InGaZnO₄, ZnGa₂O₄ and ZnAl₂O₄, seven separations of O 1s from a metal's line, less the same in that metal's own oxide, were 92% (0.23 eV) off in r²SCAN, which misses that bar, though the sources themselves scatter by 0.1 to 0.3 eV. The shifts of metal–metal bonds in GaSe and InSe had the right sign and were 33% too small, but are too few for a test. No shift at a vacancy or a hydride was checked.", "series": "XPS shifts: oxygen vacancies in amorphous In–Ga–Zn oxide (In:Ga:Zn = 2:3:1)", "cell": {"name": "cell 7, site 93, from a later search", "atoms_with_no_defect": "In24 Ga36 Zn12 O102", "side_Å": 12.98, "film's_density_g/cm³": 5.81}, "charge": "+2", "metals_about_the_vacant_site_in_the_perfect_film": "InGaZn", "atoms_within_4_Å_of_the_defect_or_described_below,_by_their_numbers_in_this_cell,_xyz_in_Å": "the vacant site: 0.00 0.00 0.00; Zn 71: -1.29 0.06 1.13; O 153: 0.25 -1.04 1.43; Ga 58: 1.72 -0.68 0.40; O 146: 1.91 0.89 -0.56; In 3: 0.31 1.53 -1.69; O 164: -1.53 1.85 0.36; O 150: 2.03 -1.75 -1.05; O 138: -1.60 -1.81 -1.75; O 156: -1.45 0.93 -2.57; O 73: -1.00 0.63 3.03; O 112: -3.25 -0.17 0.60; O 128: 1.34 0.41 -3.22; O 166: 3.09 -0.45 1.62; Ga 36: 0.53 -1.02 3.32; O 118: 0.22 3.44 -0.96; Ga 39: -1.69 -0.77 -3.28; In 0: 3.10 -0.12 -2.19; O 169: 0.74 3.10 2.06; Ga 40: -3.37 1.80 0.26; Ga 29: 0.38 1.87 3.39; O 76: -2.32 -2.50 2.00", "atoms": [{"line": "O 1s of atom 153", "is": "the most changed O within 4 Å", "neighbours_(and_how_many_O_each_metal_has)": "Ga at 1.83 Å (4 O), Ga at 1.91 Å (5 O), Zn at 1.91 Å (4 O)", "from_the_defect_Å": 1.79, "in_the_perfect_film": "Ga at 1.84 Å (5 O), Ga at 1.84 Å (4 O)", "moved_from_there_Å": 1.3, "initial-state_shift_in_r²SCAN_eV": 0.34, "of_which_the_change_from_the_perfect_film_eV": 1.15, "shift_with_the_hole_eV": {"r²SCAN": 0.53, "LAK": 0.52, "HSE06": 0.54}}, {"line": "Zn 2p of atom 71", "is": "the most changed metal within 4 Å", "neighbours": "O at 1.91, 1.97, 2.01 and 2.05 Å; nearest metal Ga at 2.85 Å", "from_the_defect_Å": 1.71, "in_the_perfect_film": "O at 1.85, 1.91, 1.99 and 2.02 Å; nearest metal Ga at 2.97 Å", "moved_from_there_Å": 0.41, "initial-state_shift_in_r²SCAN_eV": 0.65, "of_which_the_change_from_the_perfect_film_eV": 0.92, "shift_with_the_hole_eV": {"r²SCAN": 0.59, "LAK": 0.55, "HSE06": 0.63}}], "other_atoms_within_4_Å": {"columns": "the atom (and its neighbours), its distance from the defect in Å, its initial-state shift in r²SCAN, and the change in that from the perfect film, in eV", "rows": ["Ga 58 (4 O) 1.89 -0.21 0.46", "O 146 (In2Ga, was In3) 2.18 -0.07 0.65", "In 3 (4 O, was 5 O) 2.30 0.50 0.86", "O 164 (InGaZn) 2.43 0.10 0.82", "O 150 (InGa2) 2.88 -0.18 -0.04", "O 138 (In2Ga) 2.99 0.19 0.20", "O 156 (InGa2) 3.09 0.56 0.39", "O 73 (Ga3Zn) 3.26 0.43 -0.26", "O 112 (InGa2Zn) 3.31 1.07 0.40", "O 128 (In2Ga) 3.51 -0.04 0.32", "O 166 (Ga2Zn) 3.51 0.04 0.56", "Ga 36 (5 O) 3.51 0.22 0.36", "O 118 (In2Ga) 3.58 0.09 0.08", "Ga 39 (4 O) 3.76 0.25 0.12", "In 0 (6 O, was 5 O) 3.80 -0.24 0.05", "O 169 (InGa2) 3.80 0.21 -0.04", "Ga 40 (4 O, was 5 O) 3.83 0.44 0.55", "Ga 29 (4 O) 3.89 0.29 0.03", "O 76 (Ga2Zn) 3.95 0.40 0.18"]}, "initial-state_shifts_in_r²SCAN_of_the_cell's_101_O": {"mean_change_from_the_perfect_film_of_the_13_within_4_Å_eV": 0.34, "greatest_eV": {"here": 1.07, "at_the_same_sites_in_the_perfect_film": 0.7}, "number_over_+0.8_eV": {"here": 1, "at_the_same_sites_in_the_perfect_film": 0}}, "rough_addition_to_the_shifts_beside_the_defect_if_it_were_alone,_with_no_background_or_free_carriers,_as_a_point_charge_in_the_film's_calculated_static_permittivity_eV": 0.4, "mean_seconds_for_one_hole_on_16_vCPUs,_with_the_last_two_starting_from_r²SCAN's_orbitals": {"the start in PBEsol": 231, "r²SCAN": 378, "LAK": 522, "HSE06": 2897}, "run_times": ["r²SCAN ground state, with core levels and field gradients, in VASP, 2 runs (173 to 174 atoms): 748 to 752 s each on 16 vCPUs (AMD EPYC).", "single points with a core hole in r²SCAN, then LAK, then HSE06, in VASP, 2 runs (173 atoms): 3,120 to 4,938 s each on 16 vCPUs (AMD EPYC, Intel Xeon).", "LAK ground state, with core levels and field gradients, in VASP (173 atoms): 850 s on 16 vCPUs (AMD EPYC).", "HSE06 ground state, with core levels and field gradients, in VASP (173 atoms): 3,050 s on 16 vCPUs (AMD EPYC)."]}